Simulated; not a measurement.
{"formula": "Na2Fe2NpO6", "space_group": "Cm", "property": "band gap", "method": {"name": "HSE06, without phonons or spin–orbit coupling", "program": "dft", "known_error": "We have no test on such magnets, and in our tests on four magnetic dioxides of actinides HSE06 missed the measured gap by 0.3 eV on average."}, "notes": ["Whether the gap is direct is judged in the zone of the magnetic cell, which is twice as large as the crystal's primitive cell and folds its bands.", "Spin–orbit coupling, which is left out, splits a partly filled f shell, and may change this gap markedly.", "The remaining notes are on the crystal's structure and ground state.", "A partly filled 5f shell has several states in r²SCAN, and a calculation can end in one that is up to 0.1 eV per atom above the lowest, with another gap and another ranking of the magnetic orders. An order of the 5f electrons can distort a crystal far more here than it really does: in our tests it strained a cubic one by 3.5%.", "The ground state's moments on neptunium are the spins alone, without the orbital moments that spin–orbit coupling brings. The real moments on neptunium, and their order, may be quite different, or they may vanish.", "r²SCAN puts the filled 5f levels of neptunium too high and the empty ones too low, so the real gap may be much wider than r²SCAN's, as it was by 1.5 to 2 eV in our tests of three dioxides.", "r²SCAN+U can choose the wrong magnetic order, or give one to a crystal that really has none."], "caution": "The crystal's structure or ground state is in some doubt; see the notes after the results.", "values": {"band_gap_eV": 2.04, "gap_type": "indirect, but nearly direct", "least_direct_gap_eV": 2.05, "band_gap_with_spin_orbit_eV": null, "sizes_of_the_largest_moments_within_atomic_spheres_μB": {"Fe": 3.47, "Np": 1.15, "O": 0.14}}, "structure": {"cell": {"a": 5.545, "b": 9.316, "c": 5.898, "beta": 110.91}, "sites": [["Na", "4b", 0, 0.1797, 0], ["Fe", "4b", 0.0125, 0.3383, 0.4942], ["Np", "2a", 0.9984, 0, 0.5009], ["O", "2a", 0.2607, 0, 0.3104], ["O", "2a", 0.7644, 0, 0.7086], ["O", "4b", 0.2177, 0.1695, 0.6995], ["O", "4b", 0.2745, 0.3369, 0.291]], "relaxed_in": "r²SCAN+U (U = 2.5 eV on Fe)", "starting_structure": "a calculated one from the Alexandria database"}, "ground_state": {"method": "r²SCAN+U", "program": "dft", "energy_above_hull_meV_per_atom": 103, "band_gap_eV": 1.4, "band_gap_with_spin_orbit_eV": 1.18, "magnetic_order": "antiferromagnetic"}, "notes_on_the_results": {"notes": ["HSE06 with spin–orbit coupling isn't set up here for magnets. The change that the coupling makes in r²SCAN+U would leave a gap of 1.82 eV, but what it does to this partly filled shell there needn't hold in HSE06.", "The remaining notes are on the crystal's structure and ground state.", "The crystal's relaxation began in space group C2/m with 11 atoms in the primitive cell, and didn't keep that symmetry.", "The pattern of the opposed spins is in doubt, since the order that was lowest in rougher runs seems to lack a change of structure by which the ground state gained."]}, "run_times": {"this_property": ["HSE06 single point with band energies, 2 runs (22 atoms, 32 k-points, bands at 5 k-points, spin-polarised): 12 to 22 min each on 16 vCPUs.", "PBEsol+U single point, 2 runs (22 atoms, 12 k-points, spin-polarised): 36 to 83 s each on 4 vCPUs (Intel Xeon).", "PBEsol+U search for the lowest filling of the orbitals (22 atoms, 12 k-points, spin-polarised, light settings): 1.9 min on 4 vCPUs (Intel Xeon).", "Together these used 9.4 vCPU-hours."]}}